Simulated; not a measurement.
{"formula": "AgInS2", "space_group": "Pna2_1", "property": "point defect", "of": {"defect": "In vacancy"}, "method": {"name": "r²SCAN supercell at one k-point, searched from several starting structures in PBEsol, corrected for its size, and set against HSE06's band edges", "program": "VASP 6.6.1, with our DFT code for the band edges and the permittivity, and pydefect 0.10.1 for the correction", "known_error": "This sort of defect wasn't checked systematically, but donors' levels deeper than 0.1 eV were 0.4 eV from measured ones on average, and anion vacancies' 0.6 eV; formation energies were 0.5 eV off for Schottky and Frenkel pairs, nearly all in halides, and a like calculation of neutral oxygen vacancies was 0.8 eV off."}, "notes": ["Charges from +3 to −3 were calculated, in a supercell of 48 atoms whose images lie 9.8 Å apart. There, at one mean-value k-point, away from Γ, VASP relaxed 50 defect structures with PBEsol, and then, with r²SCAN, the best at each charge that the defect held. A relaxation stops, often at its first step in the second functional, once it is predicted to gain under 4 meV more in the first or 8 meV in the second, and that gain is counted. One that runs out of steps may have up to 50 meV left. The size correction (after Kumagai and Oba) uses a static permittivity of 9.1 to 9.7 by axis.", "The remaining notes are on the crystal's structure and ground state.", "r²SCAN puts Cu's and Ag's filled d levels too high, so such a compound's gap is typically 0.6 to 1.1 eV too narrow, and can close."], "caution": "Some of these results are doubtful; see the notes after them.", "structure": {"cell": {"a": 7.049, "b": 8.297, "c": 6.744}, "sites": [["Ag", "4a", 0.0883, 0.124, 0], ["In", "4a", 0.0771, 0.6258, -0.0046], ["S", "4a", 0.0719, 0.6217, 0.3637], ["S", "4a", 0.0892, 0.1285, 0.3786]], "relaxed_in": "r²SCAN", "starting_structure": "a measured one from the Crystallography Open Database"}, "values": {"host_band_gap_eV": 1.6, "stable_charges": null, "transition_levels": [{"charges": "+3/+2", "above_valence_band_eV": null, "below_conduction_band_eV": null}, {"charges": "+2/+1", "above_valence_band_eV": null, "below_conduction_band_eV": null}, {"charges": "+1/0", "above_valence_band_eV": null, "below_conduction_band_eV": null}, {"charges": "0/-1", "above_valence_band_eV": null, "below_conduction_band_eV": null}, {"charges": "-1/-2", "above_valence_band_eV": null, "below_conduction_band_eV": null}, {"charges": "-2/-3", "above_valence_band_eV": null, "below_conduction_band_eV": null}], "formation_energy_with_fermi_level_at_valence_band_top_eV": {"+3": 1.43, "+2": 1.68, "+1": 1.94, "0": null, "-1": null, "-2": null, "-3": 6.1}, "formation_energy_with_fermi_level_in_mid_gap_eV": null, "growth_for_these_energies": {"favours_the_defect": "most", "chemical_potentials_from_elements_at_0_K_eV": {"In": -2.06}, "in_equilibrium_with": ["solid AgS₂ (structure by analogy)"]}, "opposite_growth": {"chemical_potentials_from_elements_at_0_K_eV": {"In": -0.94}, "in_equilibrium_with": ["elemental Ag", "solid AgIn₅S₈ from the Materials Project"], "adds_to_formation_energy_eV": 1.12}, "unpaired_electrons": {"+3": 0, "+2": 1, "+1": 0, "0": 1, "-1": null, "-2": null, "-3": null}}, "ground_state": {"method": "r²SCAN", "program": "our DFT code", "energy_above_hull_meV_per_atom": 0, "magnetic_order": "none"}, "notes_on_the_results": {"notes": ["Aligned by the mean electrostatic potential, HSE06's valence-band top lies 0.47 eV below r²SCAN's, and its conduction-band bottom 0.18 eV above r²SCAN's, whose gap is 0.96 eV with the supercell's settings. Unless it is said below, a deep level stays put while those edges move, so its depth changes by that edge's shift.", "At a charge of −3, its 4 nearest S (at first 2.48 Å away) move about 0.2 Å inwards. At a charge of −2, with one unpaired electron and 34% of the atoms' spin on two S, its 4 nearest S (at first 2.48 Å away) move by up to 0.2 Å inwards. At a charge of −1, one S atom nearby moves 1.0 Å towards the site, and then has 1 S at 2.07 Å, while one other S atom moves 1.0 Å towards the site. At a charge of 0, with one unpaired electron and 37% of the atoms' spin on two S, one S atom nearby moves 1.0 Å towards the site, and then has 1 S at 2.11 Å and 1 In at 2.53 Å, while one other S atom moves 1.0 Å towards the site. At a charge of +1, one S atom nearby moves 2.0 Å towards the site, and then has 2 S at 2.07 Å.", "At a charge of +3, +2, +1, 0 and −1 at least one starting structure didn't settle, or rearranged the whole cell, and is left out. At a charge of −1 or above, the vacancy's holes can bond the anions around it in many ways. So further starting structures brought those anions together, or moved one towards the empty site. The most promising new structures, if any, were also relaxed in r²SCAN, and count where it finds them clearly lower. A still lower one isn't ruled out.", "This method gives each carrier all of its band edge's move from r²SCAN to HSE06, or none of it, though a carrier may really take a part. Carriers that several atoms near the defect share are given none, which may leave the calculated state too low at a charge of +2, 0 and −2. So the energy at a charge of 0 or −2 turns on that, and isn't settled. That leaves the list of stable charges and the levels (+3/+2), (+2/+1), (+1/0), (0/−1), (−1/−2) and (−2/−3) unsettled.", "With the Fermi level at the conduction-band bottom, Ag on In's site and a distant vacancy of Ag together seem to cost less, so there this vacancy may turn into such a pair.", "The size correction reaches 2.4 eV, so the energy at a charge of −3 is less sure. The charge +2 is stable by only 0.01 eV, which is within this method's error, so it may not be stable at all. Its structure at a charge of +3 and +2 isn't described here, and may differ by bonds that are broken or made. Only the nearest neighbours are listed, so longer bonds may be left out.", "Another form of this crystal is 1 meV per atom lower, so this one may be unstable to a distortion that this supercell can't hold.", "Separate calculations, on this crystal or similar ones, suggest that, at a charge of −1, −2 or −3, the vacancy may have a lower structure than this search found, in which an atom of another element has left its own site for the empty one. So the values that this is estimated to change most aren't given, and others may be off by some tenths of an eV. The other values and notes are for the structures that were found, which may persist behind a barrier that wasn't calculated."]}, "run_times": {"this_property": ["Our DFT code, r²SCAN single point (16 atoms, 36 k-points): 14 s on 4 vCPUs (AMD EPYC).", "Our DFT code, HSE06 single point (16 atoms, 54 k-points): 3.7 min on 16 vCPUs (AMD EPYC).", "Our DFT code, r²SCAN single point with band energies (16 atoms, 54 k-points, bands at 4 k-points): 22 s on 4 vCPUs (AMD EPYC).", "Our DFT code, r²SCAN DFPT Γ-point phonons, permittivity and Born charges with their ground state (16 atoms, 72 k-points, 294-point k-mesh for the density and further k-points of its own for the field's response): 3.9 min on 16 vCPUs (AMD EPYC).", "pydefect, finite-size charge corrections, 66 runs: 1 to 3 s each on 4 vCPUs, summing to 2.7 min.", "Its runs, timed or not, include those on the perfect crystal, and any on an element, but not those behind its hull of competing phases."]}}